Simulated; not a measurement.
{"formula": "ZnB12O14(OH)10", "space_group": "P2_1/c", "property": "a calculation that gave no result", "of": "relaxed structure and ground state", "method": {"name": "r²SCAN", "program": "ABINIT 10.8.3", "in_general": "The crystal is relaxed with density functional theory in ABINIT, a plane-wave PAW code, using r²SCAN, a meta-GGA functional, with spin. DFT starts from a learned potential's guess (PET-MAD or PET-OMat) where that lies near the starting structure, and from the starting structure too where the guess goes far. A few collinear magnetic orders are tried wherever a moment survives, and the relaxation keeps the starting symmetry unless such an order lowers it. All this is at 0 K, for perfectly ordered crystals, without zero-point energy, spin–orbit coupling, a Hubbard U or long-range dispersion forces. ABINIT's PAW files are the JTH set, which was made with PBE."}, "notes": ["Its times may leave out other runs that it had begun."], "structure": {"relaxed_in": null, "starting_structure": "a measured one from the Crystallography Open Database", "before_relaxation": {"space_group": "P2_1/c", "cell": {"a": 11.562, "b": 8.581, "c": 8.677, "beta": 102.61}, "sites": [["Zn", "2a", 0, 0, 0], ["H", "4e", 0.1726, 0.133, 0.361], ["H", "4e", 0.201, 0.619, 0.493], ["H", "4e", 0.2822, 0.594, 0.0649], ["H", "4e", 0.3103, 0.233, 0.683], ["H", "4e", 0.4172, 0.1012, 0.911], ["B", "4e", 0.0218, 0.2497, 0.7535], ["B", "4e", 0.0848, 0.5156, 0.2047], ["B", "4e", 0.147, 0.2046, 0.5599], ["B", "4e", 0.2821, 0.0395, 0.1416], ["B", "4e", 0.3512, 0.5973, 0.8976], ["B", "4e", 0.4724, 0.596, 0.7087], ["O", "4e", 0.0118, 0.0806, 0.7706], ["O", "4e", 0.0515, 0.2113, 0.1034], ["O", "4e", 0.0814, 0.6727, 0.2213], ["O", "4e", 0.1302, 0.2005, 0.3848], ["O", "4e", 0.1601, 0.4531, 0.1195], ["O", "4e", 0.1858, 0.5353, 0.5293], ["O", "4e", 0.2643, 0.2136, 0.1195], ["O", "4e", 0.2756, 0.0048, 0.3054], ["O", "4e", 0.3314, 0.6498, 0.037], ["O", "4e", 0.3965, 0.0004, 0.111], ["O", "4e", 0.4225, 0.1394, 0.8262], ["O", "4e", 0.4498, 0.8497, 0.3487]]}}, "notes_on_the_results": {"notes": ["Our own script stopped ABINIT's run of band energies, because its log had been silent for 30 minutes. But ABINIT logs only the first k-point of such a run, so it was probably still working. That is listed as an error, though the stop was ours."]}, "run_times": {"this_calculation": ["The learned potential PET-MAD, first guess at the structure, which DFT may not use (94 atoms): 59 s on 4 vCPUs (AMD EPYC).", "ABINIT, r²SCAN single point, 2 runs (94 atoms, 8 k-points, spin-polarised, light settings): 36 min each on 16 vCPUs.", "The learned potential PET-OMat, finite-difference Hessian to precondition DFT's relaxation, 3 runs (94 atoms): 34 to 46 s each on 4 vCPUs, summing to 2.0 min.", "ABINIT, r²SCAN relaxation, 2 runs (94 atoms): 2.0 h (30 k-points, 3 steps) and 3.9 h (8 k-points, 7 steps) on 16 vCPUs.", "ABINIT, r²SCAN relaxation, unfinished (94 atoms, 4 k-points): 8.0 h on 16 vCPUs (Intel Xeon).", "ABINIT, r²SCAN single point with band energies, unfinished, 2 runs (94 atoms): 46 min (12 k-points) and 60 min (30 k-points) on 16 vCPUs (Intel Xeon).", "Together these used 270 vCPU-hours."]}}